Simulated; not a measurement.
{"fragment": "cod", "formula": "C8H12", "abbreviations": {"cod": "1,5-cyclooctadiene, C8H12"}, "face": "Cu(111)", "about": "Part of a network of reactions for the thermal atomic layer deposition of Cu on itself. The slab was cut from the crystal at rev-vdW-DF2's lattice (a = 3.608 Å), and is 6.2 Å thick, with its lowest 50% of atoms held. In rev-vdW-DF2's tests of this slab with Cl, CO and an adatom, a finer k-mesh than the energies' moved an energy of adsorption by up to 0.02 eV (1.4%), a wider cell (where the site was the same) by 0.03 eV (2.2%), and more held layers by 0.04 eV (3.0%), where the percentages are of those energies' mean size.", "method": "Plane-wave PAW DFT. rev-vdW-DF2 made the structures and vibrations, from starts that learned potentials proposed, and r²SCAN+rVV10, optB88-vdW and RPBE are single points on those structures. optB88-vdW is close kin to rev-vdW-DF2, so their agreement shows little, and RPBE has no dispersion, so it binds large fragments too weakly. A star marks what is adsorbed. Each fragment is alone in its cell on a clean face, where a film that grows is crowded and rough. Energies are electronic, with no zero-point energy unless they say so. The slab is Cu64, with its lowest 32 atoms held, in a cell of 0.90 nm² by 25 Å, with a dipole correction. Its k-mesh is 2×2 shifted for structures and 4×4 shifted for energies, which are extrapolated from a Gaussian smearing of 0.2 eV. Each energy had a search for lower electronic states. rev-vdW-DF2's also tested for a magnet, and the other methods have spin only where it found one. Free molecules and solids were relaxed in rev-vdW-DF2 too, in cells and meshes of their own, and each method has one cutoff for them and the slab. Atoms count as bonded within 1.22 times the sum of their covalent radii plus 0.1 Å, and hollows of different stacking aren't told apart. Wavenumbers are with the slab held still, so by the reduced mass the stretch of a bond to one of its atoms is too low, by up to about half where that atom is much the lighter.", "search": "The learned potential PET-MAD relaxed 112 starts, which were made by docking it at random sites. It then tried 96 changes to the lowest. Another learned potential relaxed 144 more starts. DFT relaxed 5 of the proposed structures.", "known_errors": ["Against 9 binding energies of H, O and small molecules on Ru, Rh and Ir, derived from measurements, the mean absolute error was 0.33 eV (29% of the mean size) in rev-vdW-DF2, 0.49 (43%) in r²SCAN+rVV10, 0.33 (29%) in optB88-vdW and 0.29 (25%) in RPBE. In rev-vdW-DF2, all of them were too strong. RPBE's error is mostly that of NH₃ and two alkanes, which it binds too weakly or not at all. In rev-vdW-DF2, 7 differences between them of over 0.2 eV (0.61 on average) were 25% off, and 100% had the right sign. So rev-vdW-DF2 missed our pass mark (0.2 eV and 25%, with differences under 50% off and 85% right in sign). Trends between faces are barely tested. No measured case had a halogen, a precursor or a large ligand, or was on Mo or a compound.", "A random 75 early fragments were searched again, about three times as hard and from another seed. In rev-vdW-DF2 that found a state over 0.1 eV lower (3% of a mean formation energy) in 6 of them, by at most 0.8 eV. The larger ones among them had had about 50 to 65 starts on PET-MAD, where later ones have 112."], "first_starts_that_became_something_else_on_PET-MAD": {"[CH]1[CH2][CH2][CH]2[CH][CH2][CH2][CH]12*": 1}, "adsorption_energy_eV": {"reaction": "cod(g) → cod*", "rev-vdW-DF2": -0.71, "r²SCAN+rVV10": -0.95, "optB88-vdW": -0.85, "RPBE": 0.47, "range": "1.42 eV, 191% of their mean size (0.24 eV without RPBE)", "signs": "differ, but only by RPBE's"}, "formation_energy_eV": {"reaction": "8 CH4(g) → cod* + 10 H2(g)", "rev-vdW-DF2": 7.48, "r²SCAN+rVV10": 8.26, "optB88-vdW": 7.27, "RPBE": 9.77, "range": "2.50 eV, 31% of their mean size (0.99 eV without RPBE)", "signs": "agree"}, "desorption": {"about": "Whole, by detailed balance with an ideal gas, assuming that every collision sticks with no barrier, on 15 sites a nm². It may react sooner. The adsorbate's atoms vibrate harmonically on a rigid slab, with imaginary modes and those under 50 cm⁻¹ raised to that, which understates the entropy of what is loosely bound.", "°C": [200, 300, 400], "rev-vdW-DF2_zero_point_change_on_adsorbing_eV": -0.02, "free_energy_of_adsorption_at_10_Pa_eV": {"rev-vdW-DF2": [0.51, 0.76, 1.0], "r²SCAN+rVV10": [0.27, 0.52, 0.76], "optB88-vdW": [0.37, 0.61, 0.86]}, "log10_rate_constant_per_s": {"rev-vdW-DF2": [9.3, 10.5, 11.3], "r²SCAN+rVV10": [6.8, 8.4, 9.5], "optB88-vdW": [7.8, 9.2, 10.2], "range": [2.5, 2.1, 1.8]}, "unbound_at_this_structure_or_too_weakly_bound_for_a_rate_in": ["RPBE"]}, "in_rev-vdW-DF2": {"bonded": "no bond to the slab", "bonds_to_the_slab_Å": "none, and the nearest contact is 2.48 Å", "own_bonds_Å": {"C1–C3": 1.34, "C3–C5": 1.5, "C5–C8": 1.54, "C8–C11": 1.51, "C11–C13": 1.35, "C13–C15": 1.5, "C1–C18": 1.51, "C15–C18": 1.54}, "bader_charge_e": 0.01, "bader_charges_e": {"C1": -0.05, "C3": -0.07, "C5": 0.04, "C8": 0.06, "C11": -0.05, "C13": -0.06, "C15": 0.04, "C18": 0.06}, "work_function_eV": {"clean": 5.02, "with_it": 4.11}, "largest_move_of_a_slab_atom_Å": 0.04, "wavenumbers_cm-1": "28 32 41 57 62 99 134 228 236 265 306 340 448 497 632 648 702 711 777 817 824 881 889 955 967 982 986 1004 1058 1084 1137 1172 1195 1225 1251 1257 1301 1302 1335 1347 1381 1383 1391 1398 1432 1468 1635 1641 2814 2818 2900 2902 2941 2950 2952 2954 2979 2998 3008 3013", "poses_and_their_eV_above_it_on_the_structures_mesh": [["no bond to the slab", 0.0], ["no bond to the slab", 0.06]], "structure_Å": "C1 0.00 0.00 3.22; H2 -0.90 0.45 2.78; C3 0.19 -1.30 2.95; H4 -0.59 -1.79 2.36; C5 1.28 -2.25 3.37; H6 1.59 -2.82 2.47; H7 0.83 -3.01 4.03; C8 2.53 -1.68 4.04; H9 2.26 -1.20 5.00; H10 3.18 -2.53 4.31; C11 3.35 -0.74 3.19; H12 4.25 -1.18 2.74; C13 3.15 0.57 2.94; H14 3.93 1.07 2.34; C15 2.07 1.51 3.38; H16 2.53 2.27 4.04; H17 1.74 2.08 2.49; C18 0.83 0.93 4.07; H19 1.12 0.44 5.01; H20 0.19 1.78 4.37"}, "run_times": ["a search for a fragment's poses with the learned potential PET-MAD (84 atoms): 725 s on 16 vCPUs (AMD EPYC).", "relaxations with a learned potential, and not DFT (84 atoms): 25 s on one shared H100.", "rev-vdW-DF2 relaxation of a slab, 6 runs (64 to 84 atoms): 33 to 536 s each on 16 vCPUs (AMD EPYC, Intel Xeon).", "rev-vdW-DF2 single point on a slab, with a search for lower electronic states, 3 runs (64 to 84 atoms): 22 to 1,168 s each on 16 vCPUs (AMD EPYC, Intel Xeon).", "r²SCAN+rVV10 single point on a slab, with a search for lower electronic states, 2 runs (64 to 84 atoms): 210 to 217 s each on 16 vCPUs (AMD EPYC).", "optB88-vdW single point on a slab, with a search for lower electronic states, 2 runs (64 to 84 atoms): 73 to 249 s each on 16 vCPUs (Intel Xeon).", "RPBE single point on a slab, with a search for lower electronic states, 2 runs (64 to 84 atoms): 50 to 54 s each on 16 vCPUs (AMD EPYC).", "rev-vdW-DF2 force constants of an adsorbate by finite differences in the DFT code, 4 runs (84 atoms): 463 to 1,268 s each on 16 vCPUs (AMD EPYC, Intel Xeon)."]}